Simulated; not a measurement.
{"series": "Ba on Sr's site in different crystals", "what_changes": "the host, in order of its band gap", "about": "These values are gathered from the members' own records, and the series may have further members that aren't given here. A pair of members is compared in the methods that have both. The methods disagree on it if two put it in opposite orders, each by more than any stated margin, and it's otherwise too close to tell if one is within that margin. Signs are counted likewise. A percentage is null where the mean size is within the margin. Agreement between methods doesn't show that they're right.", "quantities": [{"quantity": "formation energy from the elements at 0 K, with the Fermi level in mid-gap, in eV", "methods_and_checks": ["The guest comes from its element at 0 K, and any atom that it replaces returns to its own, so no compound limits their chemical potentials. The Fermi level is in the middle of HSE06's gap, and each method has its own lowest charge there. The elements have r²SCAN's structures and magnetic orders in each method, but for weak moments and moves worth under 0.05 eV, and any change that r²SCAN found in a larger supercell is added in each. Unless it's noted otherwise, the r²SCAN and rev-vdW-DF2 values are VASP's, shifted by our DFT code's difference from it on single points in r²SCAN. The HSE06 value comes from the same code and supercells as its levels, with no dispersion forces. The rev-vdW-DF2 value comes from single points in VASP on r²SCAN's structures and spins, at each charge within 0.5 eV of the lowest in r²SCAN. HSE06's and rev-vdW-DF2's formation energies haven't been checked against measurements."], "members": [{"member": "SrTiO3 (Pm-3m)", "note": "The host is probably unstable at 0 K.", "r²SCAN": 0.33, "HSE06": 0.32, "rev-vdW-DF2": 0.25}, {"member": "SrBi2Ta2O9 (Cmc2_1)", "r²SCAN": 0.5, "HSE06": 0.52, "rev-vdW-DF2": 0.42}], "agreement": {"margin": 0.1, "all methods": {"on_each_member's_sign": {"agree": 2, "disagree": 0}, "on_each_pair's_order": {"agree": 1, "disagree": 0}}, "HSE06 against r²SCAN": {"on_each_member's_sign": {"agree": 2, "disagree": 0}, "on_each_pair's_order": {"agree": 1, "disagree": 0}, "mean_difference": 0.005, "mean_absolute_difference_as_percent_of_the_mean_size": 3.6, "mean_absolute_difference_in_changes_between_members_as_percent_of_their_mean_size": 17.6}, "rev-vdW-DF2 against r²SCAN": {"on_each_member's_sign": {"agree": 2, "disagree": 0}, "on_each_pair's_order": {"agree": 1, "disagree": 0}, "mean_difference": -0.08, "mean_absolute_difference_as_percent_of_the_mean_size": 19.3, "mean_absolute_difference_in_changes_between_members_as_percent_of_their_mean_size": 0.0}}}]}